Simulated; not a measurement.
{"formula": "Cs2ZnGeS4", "space_group": "Fddd", "property": "effective masses", "method": {"name": "r²SCAN+rVV10 without spin–orbit coupling or phonons, as the bare bands' conductivity masses, averaged over each edge's carriers at 300 K", "program": "The DFT code and BoltzTraP2 26.3.1", "known_error": "We have no test on bands as narrow as its holes', whose masses depend strongly on the functional, and whose real carriers often hop as small polarons, while in our tests the electrons' masses of 12 semiconductors were 8% off HSE06's."}, "notes": ["A carrier's mass is the harmonic mean over directions.", "The distance to the next band is the least at one k-point, among the states within 0.1 eV of the edge.", "Coordinates of k are in the reciprocal axes of the conventional cell.", "The remaining notes are on the crystal's structure and ground state.", "The gap in r²SCAN+rVV10 is typically 20 to 30% too narrow, by our tests."], "values": {"electron_mass_mₑ": 0.58, "electron_masses_by_direction_mₑ": {"along c": 0.54, "along a": 0.6, "along b": 0.61}, "electron_density_of_states_mass_mₑ": 0.57, "effective_density_of_conduction_states_at_300_K_per_cm3": 1.1e+19, "conduction_bottom_at": "Γ", "distance_to_the_next_conduction_band_eV": 0.58, "hole_mass_mₑ": 3.5, "hole_masses_by_direction_mₑ": {"along a": 1.8, "along b": 4.3, "along c": 18}, "hole_density_of_states_mass_mₑ": 9.1, "effective_density_of_valence_states_at_300_K_per_cm3": 6.8e+20, "valence_top_at": "near k = (0.5, 0, 0)", "distance_to_the_next_valence_band_eV": 0.0}, "structure": {"origin_choice": 2, "cell": {"a": 5.941, "b": 13.399, "c": 24.167}, "sites": [["Cs", "16g", 0.125, 0.125, 0.446], ["Zn", "8a", 0.125, 0.125, 0.125], ["Ge", "8b", 0.125, 0.125, 0.625], ["S", "32h", 0.1085, 0.2845, 0.9265]], "relaxed_in": "r²SCAN+rVV10", "starting_structure": "a calculated one from the Alexandria database"}, "ground_state": {"method": "r²SCAN+rVV10", "program": "dft", "energy_above_hull_meV_per_atom": 0, "magnetic_order": "none"}, "notes_on_the_results": {"notes": ["The valence band comes within 0.02 eV of its top at Γ too."]}, "run_times": {"this_property": ["r²SCAN+rVV10 single point with band energies, 5 runs (16 atoms, 20 k-points): from 11 s (bands at 37 k-points) to 56 s (bands at 320 k-points) on 16 vCPUs (Intel Xeon), summing to 2.7 min.", "r²SCAN+rVV10 single point with band energies (16 atoms, 20 k-points, bands at 1 k-point): 18 s on 4 vCPUs (Intel Xeon).", "BoltzTraP2, band interpolation and Boltzmann transport (16 atoms, 8 bands, 309 irreducible k-points): 4 s on 4 vCPUs (AMD EPYC).", "Together these used 44 vCPU-minutes."]}}